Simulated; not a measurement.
{"title": "NH₂* + H* → NH₃(g), at two neighbouring top atoms (Ga–NH₂ and Ga–H) on otherwise H-covered Al₀.₂₅Ga₀.₇₅N(0001)", "sort": "recombinative desorption", "process": "epitaxy on Al₀.₂₅Ga₀.₇₅N from the vapour, or its doping, pretreatment or contamination", "equation": "NH₂* + H* → NH₃(g)", "surface": "H-covered Al₀.₂₅Ga₀.₇₅N(0001): the face that ends in Ga. Three top atoms in four bear H, except at the reacting site. The site is two neighbouring top atoms (Ga and Ga), of which the first bears NH₂ and the second H. In the equation, * marks a group on the surface.", "series": [{"series": "recombinative desorption, as the crystal changes (reaction: NH₂* + H* → NH₃(g); face: (0001); cover of the other sites: H; site: two neighbouring top atoms)", "what_changes": "the crystal", "here": "Al₀.₂₅Ga₀.₇₅N, at two neighbouring top atoms (Ga–NH₂ and Ga–H), with one top atom in four uncovered"}, {"series": "recombinative desorption, as the reaction changes (crystal: Al₀.₂₅Ga₀.₇₅N; face: (0001); cover of the other sites: H; site: two neighbouring top atoms)", "what_changes": "the reaction", "here": "NH₂* + H* → NH₃(g), at two neighbouring top atoms (Ga–NH₂ and Ga–H), with one top atom in four uncovered"}], "method": {"slab": "The slab has 8 atomic layers, and was built at the weighted mean of the r²SCAN+rVV10 lattice constants of GaN and AlN. Its atoms are in one fixed random arrangement, apart from the site's, and other arrangements would give other values. Its lowest two layers are held, as is the underside's ending of H on three dangling bonds in four and BF₃ on the fourth. The top's reconstruction and cover were chosen, and weren't tested against others. For this record DFT relaxed all but the 45 held atoms of the slab's 128 (Al₁₂Ga₃₆B₃N₄₉H₁₉F₉), in a periodic cell of 10.94 by 10.94 Å at 120° (1.04 nm²) that is 25 Å high.", "dft": "Plane-wave PAW DFT in our DFT code, with a cutoff of 570 eV (around which the plane waves fade out), a 2×2 mesh of k-points shifted from Γ by 0.5 and 0.5 of a step, Gaussian smearing of 0.02 eV and a dipole correction. Each gas is one molecule in a box, at the same cutoff. Structures were converged on r²SCAN+rVV10's own forces, to 0.03 eV/Å unless a doubt says otherwise, by our optimiser, in which a learned potential only chooses the next point. Each energy is then a single point with a search for lower electronic states, magnetic ones included. The values in HSE06-D3(BJ), rev-vdW-DF2, RPBE and ωB97M-V are such single points on r²SCAN+rVV10's structures, and not those methods' own minima or saddles. RPBE has no dispersion term, so can put a state that dispersion binds, as it does a large adsorbed molecule, far too high.", "search": "Paths were searched with the potential PET-MAD (PET-MAD-S 1.6, learned from r²SCAN without spin), with D3(BJ) added. From 1 choice of reacting atoms it relaxed 95 poses with the bonds half made, tried to climb from 1 of them to saddles, and drove the bonds from 10 other starts, and found 9 paths, repeats included. One of the lowest paths was then tried in DFT. Each saddle has a negative curvature in DFT, and was followed down on both sides. A lower path, or another reaction altogether, may exist.", "zero_point_terms": "They are harmonic, from the vibrations of 11 atoms at and around the reacting bonds, with all the others held. Each is for r²SCAN+rVV10's own states, and needn't suit a method whose value is between others."}, "known_errors": ["This sort of step missed our check against measurements. Against 6 measured barriers to the desorption of H₂ from Si, Ge and diamond, and of HCl and HBr from Ge, with zero-point terms added and the lowest of our mechanisms for each, r²SCAN+rVV10 was off by 0.33 eV on average (15% of their mean size), and too high in 4. On the same structures the error was 0.34 eV (15%) in HSE06-D3(BJ), 0.43 eV (19%) in rev-vdW-DF2, 0.49 eV (21%) in RPBE. Of 8 differences over 0.3 eV between those cases, r²SCAN+rVV10 had the right sign in 8, and was off by 0.63 eV (39%) on average. Most of the references rest on desorption peaks with an assumed prefactor, and are uncertain by about 15%. The largest misses, on diamond, are each for one mechanism. ", "In 94 random steps of this kind, a second search with two to four times the tries found a path more than 0.1 eV lower, or one with no barrier, in 6, where barriers averaged 1.0 eV. Six slower ones hadn't ended, and neither search can find a mechanism that wasn't among its routes.", "On our structures, mostly of non-metals, VASP's single points repeated 133 of r²SCAN+rVV10's barriers to 0.008 eV on average (1% of their mean size), and 159 reaction energies to 0.012 eV (1%). A finer k-mesh moved such values by under 0.01 eV on average (under 1%), and by 0.17 eV at most.", "Energies are electronic ones, extrapolated to no smearing, with no zero-point, thermal or entropy terms and no spin–orbit coupling. They hold for this slab and coverage, and the slab's size wasn't varied for this case."], "doubts": ["Some of these results are doubtful; see the notes after them."], "reacting_bonds": {"site_and_mechanism": "the two groups join and leave", "bonds_to_form": ["N126–H125"], "bonds_to_break": ["Ga3–H125"], "bonds_free_to_break_or_stay": ["Ga6–N126"]}, "outcome": "One saddle was found on the path. The path's largest rise is from the surface before the step to the products apart.", "values": [{"quantity": "barrier", "definition": "The energy of the saddle less that of the surface before the step.", "eV": {"r²SCAN+rVV10": 1.6, "HSE06-D3(BJ)": 1.67, "rev-vdW-DF2": 1.42, "RPBE": 1.37, "ωB97M-V": 1.88}, "agreement": "The slab's 4 methods with dispersion span 0.46 eV, or 29% of r²SCAN+rVV10's value.", "zero_point_term_to_add_eV": {"r²SCAN+rVV10": -0.09}}, {"quantity": "reverse barrier", "definition": "The energy of the saddle less that of the path's end.", "eV": {"r²SCAN+rVV10": 0.49, "HSE06-D3(BJ)": 0.56, "rev-vdW-DF2": 0.53, "RPBE": 0.55, "ωB97M-V": 0.71}, "agreement": "The slab's 4 methods with dispersion span 0.22 eV, or 45% of r²SCAN+rVV10's value.", "zero_point_term_to_add_eV": {"r²SCAN+rVV10": -0.18}}, {"quantity": "largest rise", "definition": "Each method's own largest rise from one state to a later one, between the reactants and the products, among the states that it calculated. In r²SCAN+rVV10 it's from the surface before the step to the products apart.", "eV": {"r²SCAN+rVV10": 2.91, "HSE06-D3(BJ)": 2.99, "rev-vdW-DF2": 2.69, "RPBE": 2.08, "ωB97M-V": 3.15}, "agreement": "The slab's 4 methods with dispersion span 0.46 eV, or 16% of r²SCAN+rVV10's value.", "zero_point_term_to_add_eV": {"r²SCAN+rVV10": -0.04}}, {"quantity": "reaction energy", "definition": "The energy of the products apart less that of the surface before the step. It's negative where the step releases energy. The surface after is the lowest of 2 relaxed forms.", "eV": {"r²SCAN+rVV10": 2.91, "HSE06-D3(BJ)": 2.99, "rev-vdW-DF2": 2.69, "RPBE": 2.08, "ωB97M-V": 3.15}, "agreement": "The slab's 4 methods with dispersion agree on the sign, and span 0.46 eV, or 16% of r²SCAN+rVV10's value. RPBE, without dispersion, has the same sign as r²SCAN+rVV10.", "zero_point_term_to_add_eV": {"r²SCAN+rVV10": -0.04}}, {"quantity": "reaction energy before anything leaves", "definition": "The energy of the path's end less that of the surface before the step.", "eV": {"r²SCAN+rVV10": 1.12, "HSE06-D3(BJ)": 1.11, "rev-vdW-DF2": 0.89, "RPBE": 0.83, "ωB97M-V": 1.16}, "agreement": "The slab's 4 methods with dispersion agree on the sign, and span 0.27 eV, or 24% of r²SCAN+rVV10's value. RPBE, without dispersion, has the same sign as r²SCAN+rVV10.", "zero_point_term_to_add_eV": {"r²SCAN+rVV10": 0.08}}, {"quantity": "desorption energy of what leaves", "definition": "The energy of the products apart less that of the path's end. It includes the surface's relaxation afterwards, and no barrier to it was searched for.", "eV": {"r²SCAN+rVV10": 1.79, "HSE06-D3(BJ)": 1.89, "rev-vdW-DF2": 1.79, "RPBE": 1.26, "ωB97M-V": 1.99}, "agreement": "The slab's 4 methods with dispersion agree on the sign, and span 0.20 eV, or 11% of r²SCAN+rVV10's value. RPBE, without dispersion, has the same sign as r²SCAN+rVV10.", "zero_point_term_to_add_eV": {"r²SCAN+rVV10": -0.13}}], "rate_constants": {"about": "log₁₀ of rates in s⁻¹ over one saddle at one site, by harmonic transition-state theory. Each takes its method's energies, and r²SCAN+rVV10's quantum vibrations of the atoms that the zero-point terms cover, with those under 50 cm⁻¹ raised to that. The spread is that of the methods with dispersion. It isn't the whole error, since tunnelling, other paths, anharmonic motion and the other atoms' entropy are left out. None is given where a barrier is too low for the theory, or from a molecule that the method binds by under 3kT. They haven't been checked against measurements, and aren't rates of growth or etching.", "tables": [{"of": "From the surface before the step over the saddle. The products lie above this saddle, so the whole step can be far slower.", "rates": [{"celsius": 700, "log10_per_second": {"r²SCAN+rVV10": 5.8, "HSE06-D3(BJ)": 5.4, "rev-vdW-DF2": 6.7, "RPBE": 7.0, "ωB97M-V": 4.4}, "spread_in_decades": 2.3}, {"celsius": 900, "log10_per_second": {"r²SCAN+rVV10": 7.1, "HSE06-D3(BJ)": 6.9, "rev-vdW-DF2": 7.9, "RPBE": 8.1, "ωB97M-V": 6.0}, "spread_in_decades": 1.9}, {"celsius": 1100, "log10_per_second": {"r²SCAN+rVV10": 8.1, "HSE06-D3(BJ)": 7.9, "rev-vdW-DF2": 8.8, "RPBE": 9.0, "ωB97M-V": 7.1}, "spread_in_decades": 1.7}]}, {"of": "Backwards from the path's end over the saddle. The molecule can desorb instead, so this doesn't rank gases by how readily they react.", "rates": [{"celsius": 700, "log10_per_second": {"r²SCAN+rVV10": 10.6, "HSE06-D3(BJ)": 10.2, "rev-vdW-DF2": 10.4, "RPBE": 10.3, "ωB97M-V": 9.5}, "spread_in_decades": 1.1}, {"celsius": 900, "log10_per_second": {"r²SCAN+rVV10": 11.0, "HSE06-D3(BJ)": 10.6, "rev-vdW-DF2": 10.8, "RPBE": 10.7, "ωB97M-V": 10.0}, "spread_in_decades": 1.0}, {"celsius": 1100, "log10_per_second": {"r²SCAN+rVV10": 11.2, "HSE06-D3(BJ)": 10.9, "rev-vdW-DF2": 11.1, "RPBE": 11.0, "ωB97M-V": 10.4}, "spread_in_decades": 0.8}]}]}, "states": {"about": "All of these are r²SCAN+rVV10's, unless a key names another method. An atom's number is its place in the cell, and a bonded neighbour is any atom within about 1.3 times the sum of the covalent radii, which at a saddle can be a mere contact. Energies count from the surface before the step, with any arriving gas far away. An imaginary wavenumber is from DFT's curvature along a direction that the optimiser's model gave, so its size is a lower limit. Stiff vibrations are the harmonic ones above 1300 cm⁻¹, of the atoms around the reacting bonds alone. Atoms' moments are Hirshfeld's. A slab's gap and edges are those of the whole thin slab at its k-points, surface states and underside included, so they aren't the material's own. Those points omit Γ, so they can overstate even the slab's gap, and serve only to compare states. Where a molecule has no bound empty level, its LUMO is a state of its box. The dipole is the whole cell's, and is positive where its positive end is on top.", "in_order": [{"state": "the surface before the step", "is": "a minimum", "energy_eV": 0.0, "lengths_Å": {"N126–H125": 2.8, "Ga3–H125": 1.55, "Ga6–N126": 2.07}, "stiff_vibrations_per_cm": [1544, 1968, 3433, 3524], "bonded_neighbours_Å": {"Ga3": "H125 1.55, N13 1.97, N15 1.97, N17 1.98", "Ga6": "N16 1.92, N17 1.93, N20 1.99, N126 2.07", "H125": "Ga3 1.55", "N126": "H128 1.02, H127 1.02, Ga6 2.07, Ga1 2.09"}, "bader_charges_e": {"Ga3": 1.5, "Ga6": 1.66, "H125": -0.39, "N126": -1.3}, "gap_eV": {"r²SCAN+rVV10": 3.57, "HSE06-D3(BJ)": 4.46}, "band_edges_from_the_vacuum_eV": {"r²SCAN+rVV10": {"highest_filled": -7.08, "lowest_empty": -3.51}, "HSE06-D3(BJ)": {"highest_filled": -7.6, "lowest_empty": -3.13}}, "dipole_e_Å": 0.69}, {"state": "the path's start", "is": "a minimum", "energy_eV": 0.0, "lengths_Å": {"N126–H125": 2.8, "Ga3–H125": 1.55, "Ga6–N126": 2.06}}, {"state": "the saddle", "is": "a saddle", "energy_eV": 1.6, "lengths_Å": {"N126–H125": 1.43, "Ga3–H125": 1.81, "Ga6–N126": 1.93}, "angles_deg": {"Ga3–H125–N126": 140, "Ga6–N126–H125": 95}, "imaginary_wavenumber_per_cm": 1192, "stiff_vibrations_per_cm": [1544, 3465, 3563], "bonded_neighbours_Å": {"Ga3": "H125 1.81, N15 2.07, N13 2.08, N17 2.09", "Ga6": "N17 1.92, N126 1.93, N16 1.95, N20 1.96", "H125": "Ga3 1.81", "N126": "H128 1.02, H127 1.02, Ga6 1.93"}, "bader_charges_e": {"Ga3": 0.96, "Ga6": 1.7, "H125": 0.11, "N126": -1.21}, "gap_eV": {"r²SCAN+rVV10": 1.61, "HSE06-D3(BJ)": 2.24}, "dipole_e_Å": 0.68, "other_bonds_since_the_reactants": "Ga1–N126 parted"}, {"state": "the path's end", "is": "a minimum", "energy_eV": 1.12, "lengths_Å": {"N126–H125": 1.03, "Ga3–H125": 2.71, "Ga6–N126": 2.03}, "stiff_vibrations_per_cm": [1606, 1627, 3217, 3457, 3538], "bonded_neighbours_Å": {"Ga3": "N13 2.14, N15 2.16, N17 2.18", "Ga6": "N17 1.88, N16 1.93, N20 1.94, N126 2.03", "H125": "N126 1.03", "N126": "H128 1.02, H127 1.02, H125 1.03, Ga6 2.03"}, "bader_charges_e": {"Ga3": 0.64, "Ga6": 1.69, "H125": 0.43, "N126": -1.18}, "gap_eV": {"r²SCAN+rVV10": 1.34, "HSE06-D3(BJ)": 1.89}, "dipole_e_Å": 0.85, "other_bonds_since_the_reactants": "Ga1–N126 parted"}, {"state": "the surface after the step", "is": "a minimum", "bonded_neighbours_Å": {"Ga3": "N17 1.97, N13 2.00, N15 2.02", "Ga6": "N17 1.98, N16 2.00, N20 2.02"}, "bader_charges_e": {"Ga3": 1.13, "Ga6": 1.12}, "moments_muB": {"cell": 0.0, "Ga6": -0.53, "Ga3": 0.52}, "gap_eV": {"r²SCAN+rVV10": 1.42, "HSE06-D3(BJ)": 1.9}, "band_edges_from_the_vacuum_eV": {"r²SCAN+rVV10": {"highest_filled": -5.58, "lowest_empty": -4.16}, "HSE06-D3(BJ)": {"highest_filled": -5.74, "lowest_empty": -3.84}}, "dipole_e_Å": 0.4}, {"state": "the leaving gas", "is": "a molecule of NH₃", "lengths_Å": {"N126–H125": 1.01}, "stiff_vibrations_per_cm": [1669, 1669, 3473, 3592, 3594], "bonded_neighbours_Å": {"H125": "N126 1.01", "N126": "H127 1.01, H128 1.01, H125 1.01"}, "bader_charges_e": {"H125": 0.35, "N126": -1.05}, "homo_lumo_gap_eV": {"r²SCAN+rVV10": 6.23, "HSE06-D3(BJ)": 6.76}}]}, "structures": {"about": "Positions in Å of the reacting groups and the atoms that hold them, with the vacuum along +z. The slab is periodic in its plane, so two bonded atoms may be printed a cell apart. The minima and saddles are r²SCAN+rVV10's.", "the path's start": "Ga1 3.65 0.15 16.31; Ga3 0.85 1.58 16.44; Ga6 3.62 2.99 16.31; N13 1.81 0.02 15.73; N15 -0.96 1.52 15.68; N16 4.67 1.59 15.52; N17 1.79 3.17 15.72; N20 4.52 4.67 15.73; H125 0.72 1.62 17.99; N126 3.52 1.59 17.83; H127 4.38 1.59 18.37; H128 2.74 1.60 18.49", "the saddle": "Ga1 3.64 -0.01 15.99; Ga3 0.94 1.60 16.68; Ga6 3.59 3.16 16.34; N13 1.80 -0.02 15.71; N15 -0.91 1.52 15.75; N16 4.58 1.60 15.71; N17 1.80 3.22 15.67; N20 4.56 4.72 15.67; H125 2.07 2.07 18.01; N126 3.26 2.85 18.21; H127 3.98 2.38 18.76; H128 2.90 3.64 18.74", "the path's end": "Ga1 3.62 -0.02 16.01; Ga3 0.93 1.58 16.82; Ga6 3.61 3.17 16.26; N13 1.79 -0.03 15.71; N15 -0.93 1.51 15.73; N16 4.58 1.59 15.72; N17 1.81 3.23 15.70; N20 4.57 4.74 15.65; H125 2.80 2.56 18.53; N126 3.61 3.15 18.29; H127 4.46 2.74 18.68; H128 3.45 4.06 18.71"}, "notes_on_the_results": {"doubts": ["As relaxed, the surface differs from the surface as it was built and described: it has gained 1 Ga–N bond.", "As the surface before the step was relaxed, Ga1–N126 formed, so it may differ from its description."]}, "run_times": ["relaxations with the learned potential PET-MAD and D3(BJ) (128 atoms): 80 s on 8 vCPUs (Intel Xeon).", "search for the step's paths with the learned potential PET-MAD and D3(BJ) (128 atoms): 786 s on 16 vCPUs (AMD EPYC).", "r²SCAN+rVV10 relaxation in our DFT code, with the learned potential PET-MAD choosing the steps, 4 runs (124 to 128 atoms): 110 to 301 s each on 16 vCPUs (AMD EPYC).", "r²SCAN+rVV10 single point in our DFT code, with a search for lower electronic states, 8 runs (124 to 128 atoms): 94 to 317 s each on 16 vCPUs (AMD EPYC).", "r²SCAN+rVV10 search for saddles and their ends in our DFT code, with the learned potential PET-MAD choosing the steps (128 atoms): 1,262 s on 16 vCPUs (AMD EPYC).", "r²SCAN+rVV10 relaxation of a molecule in our DFT code, with the learned potential PET-MAD choosing the steps (4 atoms): 23 s on 8 vCPUs (AMD EPYC).", "r²SCAN+rVV10 single point of a molecule in our DFT code, with a search for lower electronic states (4 atoms): 25 s on 8 vCPUs (AMD EPYC).", "rev-vdW-DF2 single point of a molecule in our DFT code, with a search for lower electronic states (4 atoms): 21 s on 8 vCPUs (AMD EPYC).", "RPBE single point of a molecule in our DFT code, with a search for lower electronic states (4 atoms): 9 s on 8 vCPUs (AMD EPYC).", "HSE06-D3(BJ) single point of a molecule in our DFT code, with a search for lower electronic states (4 atoms): 20 s on 8 vCPUs (AMD EPYC).", "ωB97M-V single point of a molecule in our DFT code, with a search for lower electronic states (4 atoms): 57 s on 8 vCPUs (AMD EPYC).", "rev-vdW-DF2 single point in our DFT code, with a search for lower electronic states (128 atoms): 77 s on 16 vCPUs (AMD EPYC).", "RPBE single point in our DFT code, with a search for lower electronic states (128 atoms): 67 s on 16 vCPUs (AMD EPYC).", "HSE06-D3(BJ) single point in our DFT code, with a search for lower electronic states (128 atoms): 24 s on one H200.", "ωB97M-V single point in our DFT code, with a search for lower electronic states (128 atoms): 58 s on one H200.", "rev-vdW-DF2 single points on 3 structures in our DFT code, with a search for lower electronic states (128 atoms): 344 s on 16 vCPUs (AMD EPYC).", "RPBE single points on 3 structures in our DFT code, with a search for lower electronic states (128 atoms): 308 s on 16 vCPUs (AMD EPYC).", "HSE06-D3(BJ) single points on 3 structures in our DFT code, with a search for lower electronic states (128 atoms): 69 s on one H200.", "ωB97M-V single points on 3 structures in our DFT code, with a search for lower electronic states (128 atoms): 196 s on one H200.", "r²SCAN+rVV10 force constants by finite differences in our DFT code, 4 runs (124 to 128 atoms): 675 to 1,731 s each on 16 vCPUs (AMD EPYC).", "r²SCAN+rVV10 force constants by finite differences in our DFT code (4 atoms): 83 s on 8 vCPUs (AMD EPYC)."]}